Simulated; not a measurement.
{"formula": "La2YSe4", "space_group": "Cmcm", "property": "electric field gradients and quadrupole couplings", "method": {"name": "r²SCAN+rVV10", "program": "dft", "known_error": "In our tests on 74 crystals, 83 quadrupole couplings of various elements lay typically 10% from the measured ones, and within 25% four times in five, though small ones can be far off."}, "notes": ["The gradients are for atoms at rest. Vzz is the tensor's principal value of largest size. A coupling is the size of eQVzz/h, for the isotope's tabulated quadrupole moment Q (Stone, IAEA, INDC(NDS)-0833, 2021). A site's number counts its element's sites in the structure's order."], "caution": "Some of these results are doubtful; see the notes after them.", "values": {"sites": {"La": {"Vzz_1e21_V_per_m2": -3.34, "asymmetry": 0.53, "Vzz_axis": "at 47° to its shortest bond (to Se)", "isotope": "139La", "quadrupole_coupling_size_MHz": 16.7, "highest_NQR_line_MHz": 3.46}, "Y": {"Vzz_1e21_V_per_m2": 7.92, "asymmetry": 0.94}, "Se1": {"Vzz_1e21_V_per_m2": 4.99, "asymmetry": 0.72}, "Se2": {"Vzz_1e21_V_per_m2": -4.72, "asymmetry": 0.14}, "Se3": {"Vzz_1e21_V_per_m2": -4.74, "asymmetry": 0.42}}}, "structure": {"cell": {"a": 4.049, "b": 14.19, "c": 14.105}, "sites": [["La", "8f", 0, 0.3692, 0.0735], ["Y", "4c", 0, 0.127, 0.25], ["Se", "4a", 0, 0, 0], ["Se", "4c", 0, 0.483, 0.25], ["Se", "8f", 0, 0.2819, 0.6267]], "relaxed_in": "r²SCAN+rVV10", "starting_structure": "a calculated one from the Alexandria database"}, "ground_state": {"method": "r²SCAN+rVV10", "program": "dft", "energy_above_hull_meV_per_atom": 108, "magnetic_order": "none"}, "notes_on_the_results": {"notes": ["At Y, Se1, Se2 and Se3, a coarser mesh of k-points may change the gradient by up to a quarter, or by 0.04 × 10²¹ V/m² where it is small.", "Where the asymmetry is near 1, Vzz's sign and axis say little."]}, "run_times": {"this_property": ["r²SCAN+rVV10 single point with electric field gradients, 2 runs (14 atoms): 11 s (240 k-points) and 16 s (576 k-points) on 16 vCPUs (AMD EPYC)."]}}